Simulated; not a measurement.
{"molecule": "RhF(CO)2", "what": "How dicarbonylfluororhodium ionises, takes up an electron and breaks into ions, in the gas", "formula": "C2FO2Rh", "ligands": {"CO": "carbonyl"}, "about": "Each species is calculated as one molecule in vacuum, in its lowest form found. Molecules are chosen to fill series, and some have never been made.", "series": ["The ions of MF(CO)2, in the gas", "The ions of Rh(CO)2X, in the gas", "The ions of RhF(CO)ₙ, in the gas", "Ions by the loss of F from MF(CO)2, in the gas", "Ions by the loss of X from Rh(CO)2X, in the gas", "Ions by the loss of F from RhF(CO)ₙ, in the gas", "Ions by the loss of CO from MF(CO)2, in the gas", "Ions by the loss of CO from Rh(CO)2X, in the gas", "Ions by the loss of CO from RhF(CO)ₙ, in the gas"], "method": {"program": "PySCF 2.15.1, with density fitting. Our own code converges most of its orbitals, by direct minimisation, moves the atoms, and does some of its sums in a faster order.", "structures": "Relaxed in ωB97X-D3(BJ) and def2-TZVP (def2-SVP on C and H past 12 atoms), with core potentials beyond Kr, and with diffuse s and p functions for an anion. Differences of its forces gave the harmonic vibrations. Hirshfeld's charges and spins rest on spherical, spin-restricted Hartree–Fock atoms in their ground configurations, with fractional fillings.", "search": "A neutral's shapes, conformers and spins were searched with the learned potential OrbMol-v2, and then with DFT. Each ion was relaxed in its likely spins, first in def2-SVP, from the neutral's structure, from forms that the potential proposed and, with up to 8 atoms, from stretched and bent ones. It's the lowest form that any start reached, even if its bonds changed. Other isomers weren't searched for, and may lie lower.", "energies": "Differences of single points on those structures, with all electrons and scalar relativity (X2C), in x2c-TZVPPall with diffuse s, p and d functions (on H, x2c-TZVPall with a diffuse s). Each electronic state is the lowest found in ωB97X-D3(BJ), and the other methods start from it. Open shells are unrestricted, and so is a singlet where that was found to lower it. The main method is ωB97M-V, whose VV10 term is added after convergence, and B2GP-PLYP is a double hybrid. Each species has the spin that is lowest in ωB97M-V, unless all three other functionals put another lower. PBE0, and r²SCAN more so, tend to spread a hole or an extra electron too widely, which makes such ions too stable. An anion counts only if it holds its electron, in ωB97M-V and at its own structure, since the energy of one that doesn't depends on the basis.", "CCSD(T)": "On BHandHLYP's determinant of the same state, in x2c-QZVPPall with diffuse s to f functions (on H, x2c-TZVPPall with diffuse s and p). The empty orbitals are cut to the natural ones with fillings over about 10⁻⁴, and MP2 adds the rest. The valence is correlated, with the outer core of groups 1 to 12 and the filled d shell of groups 13 and 14. It isn't extrapolated to a complete basis.", "shared_terms": "Every method's value includes the same spin–orbit shift, from two-component X2C with Boettger's screening, in a split-valence basis, with 30% exact and 70% non-collinear Slater exchange, whose spin part is scaled where a transition metal's spin would otherwise change. In tests that scaling itself lowered a state by up to 0.14 eV (2% of an ionisation energy), and which states had it isn't recorded. The shift can also miss much of a degenerate level's lowering, which matters most in small radicals of heavy metals. Adiabatic values and thresholds are for 0 K, with the same unscaled zero-point energies. Vertical ones have none. An affinity is positive where the anion lies below the neutral.", "neutrals_whose_search_was_refined_in_PBE0-D3(BJ)_in_dft": ["Rh(CO)2", "CO"]}, "checks_against_measurements": ["On 24 measured vertical ionisation energies of transition metals' compounds (d⁰ and d¹⁰ halides and oxides, metallocenes and two carbonyls), ωB97M-V is off by a mean of 0.22 eV (2.3%), which passes the limit of 5% that was set beforehand, as do its trends. It had no case like this one, so this counts as unchecked.", "On 23 measured adiabatic ionisation energies of transition metals' compounds (small oxides, carbonyls, Cp compounds and three monofluorides), ωB97M-V is off by a mean of 0.22 eV (2.9%), which passes the limit of 5% that was set beforehand, as do its trends. It had no case like this one, so this counts as unchecked.", "On 36 measured adiabatic electron affinities of transition metals' compounds (mostly oxides and carbonyls, with only two halides), ωB97M-V is off by a mean of 0.20 eV (9.8%), which passes the limit of 12% that was set beforehand, as do its trends. It had no case like this one, so this counts as unchecked.", "On 14 measured vertical detachment energies (two thirds of them of metal halides' closed-shell anions), ωB97M-V is off by a mean of 0.13 eV (2.7%), but that is too few to judge. It gave no value for 1 more. Its mean signed error is -2.0%, and its largest is 0.22 eV. Its differences between related molecules are 17% off, and 5 of the 5 that are clearly not zero have the right sign. The other methods' mean errors are PBE0-D3(BJ) 11.1% on 14, r²SCAN-D4 15.0% on 14, B2GP-PLYP-D3(BJ) 5.4% on 14, CCSD(T) 1.2% on 14.", "On 16 measured thresholds of dissociative ionisation (of halomethanes, three hydrides and three carbonyls), ωB97M-V is off by a mean of 0.25 eV (2.1%), which passes the limit of 3% that was set beforehand, as do its trends. It had no case like this one, so this counts as unchecked.", "Vertical affinities and the other thresholds have no check of their own."], "check_of_the_search": "120 of these molecules, of up to 25 atoms, were drawn at random and calculated again from other starts, with twice the search. Of 63 main-group ones, 59 kept their ionisation energies and adiabatic affinity within 0.05 eV (about 0.5% of an ionisation energy), and in 1 a value changed by over 0.2 eV or only one search found the ion. Of 57 with a transition metal, 54 kept their ionisation energies and adiabatic affinity within 0.05 eV (about 0.5% of an ionisation energy), and in none a value changed by over 0.2 eV or only one search found the ion.", "check_in_a_second_code": "Psi4 1.11 repeated ωB97M-V's single points for 56 small molecules drawn at random, from its own first guess and with no search for the electronic state. Of 99 adiabatic ionisation energies and affinities, 88 agree within 0.02 eV (about 0.2% of an ionisation energy, or 1% of an affinity), and 9 differ by over 0.1 eV. In 8 of those Psi4's total energies are the higher, as they would be if it stopped in a higher state. The median difference is 0.3 meV. ", "doubts": ["Some of these results are doubtful; see the notes after them."], "ionisation": {"vertical_ionisation_energy": {"eV": {"ωB97M-V": 9.6, "PBE0-D3(BJ)": 9.63, "r²SCAN-D4": 9.64, "B2GP-PLYP-D3(BJ)": 9.89, "CCSD(T)": 9.77}, "agreement": "They agree on its sign, and span 0.29 eV (3% of ωB97M-V's).", "of_which_eV": {"spin–orbit": -0.02}}, "adiabatic_ionisation_energy": {"eV": {"ωB97M-V": 9.26, "PBE0-D3(BJ)": 9.44, "r²SCAN-D4": 9.58, "B2GP-PLYP-D3(BJ)": 9.73, "CCSD(T)": 9.56}, "agreement": "They agree on its sign, and span 0.47 eV (5% of ωB97M-V's).", "of_which_eV": {"zero-point": -0.01, "spin–orbit": -0.03}}, "the_ion's_relaxation_from_the_neutral's_structure_in_ωB97M-V_eV": -0.31, "the_orbital_that_is_emptied_in_ωB97M-V": {"percent_on": {"Rh 4d": 78, "Rh 5s": 11, "F 2p": 5}, "rms_radius_Å": 1.2, "without_that_electron_it_is_a": "doublet"}}, "attachment": {"vertical_electron_affinity": {"eV": {"ωB97M-V": 1.39, "PBE0-D3(BJ)": 1.51, "r²SCAN-D4": 1.6, "B2GP-PLYP-D3(BJ)": 1.73, "CCSD(T)": 1.54}, "agreement": "They agree on its sign, and span 0.34 eV (24% of ωB97M-V's).", "of_which_eV": {"spin–orbit": 0.0}}, "adiabatic_electron_affinity": {"eV": {"ωB97M-V": 1.87, "PBE0-D3(BJ)": 1.98, "r²SCAN-D4": 2.11, "B2GP-PLYP-D3(BJ)": 2.24, "CCSD(T)": 2.03}, "agreement": "They agree on its sign, and span 0.37 eV (20% of ωB97M-V's).", "of_which_eV": {"zero-point": 0.06, "spin–orbit": 0.0}}, "anion's_vertical_detachment_energy": {"eV": {"ωB97M-V": 2.43, "PBE0-D3(BJ)": 2.55, "r²SCAN-D4": 2.6, "B2GP-PLYP-D3(BJ)": 2.77, "CCSD(T)": 2.54}, "agreement": "They agree on its sign, and span 0.34 eV (14% of ωB97M-V's).", "of_which_eV": {"spin–orbit": 0.0}}, "the_ion's_relaxation_from_the_neutral's_structure_in_ωB97M-V_eV": -0.41, "the_extra_electron's_orbital_in_the_relaxed_anion_in_ωB97M-V": {"percent_on": {"Rh 4d": 43, "C 2p": 20, "C 2s": 15, "O 2p": 8, "F 2p": 6, "beyond the free atoms' filled and partly filled shells": 7}, "rms_radius_Å": 1.8, "without_that_electron_it_is_a": "singlet"}}, "breaking": {"a_threshold_is": "The least energy that an electron has to bring, for two parts at rest in their lowest forms. An ion can appear later than that, since no barrier or rate of breaking is calculated, and attachment happens only at the molecule's resonances, which aren't calculated either. A negative threshold means that the step gives out energy. To break a bond into neutrals or an ion pair, an electron usually has to excite the molecule first, which can take several eV more than the energy given. Only the breaks that are listed were calculated, and another, such as one within a ligand or the loss of H2 or HX, may need less.", "breaks": [{"parts": [{"species": "Rh(CO)2", "name": "dicarbonylrhodium", "spins": {"Rh(CO)2": "doublet", "Rh(CO)2⁺": "singlet", "Rh(CO)2⁻": "singlet"}, "in_ωB97M-V_eV": {"adiabatic ionisation energy": 7.66, "adiabatic electron affinity": 1.82}}, {"species": "F", "name": "fluorine atom", "spins": {"F": "doublet", "F⁺": "triplet", "F⁻": "singlet"}, "in_ωB97M-V_eV": {"adiabatic ionisation energy": 17.43, "adiabatic electron affinity": 3.34}}], "thresholds": [{"bond dissociation energy at 0 K": "RhF(CO)2 → Rh(CO)2 + F", "eV": {"ωB97M-V": 4.39, "PBE0-D3(BJ)": 4.3, "r²SCAN-D4": 4.57, "B2GP-PLYP-D3(BJ)": 4.34, "CCSD(T)": 4.49}, "agreement": "They agree on its sign, and span 0.27 eV (6% of ωB97M-V's).", "of_which_eV": {"zero-point": -0.11, "spin–orbit": 0.0}}, {"dissociative ionisation": "e⁻ + RhF(CO)2 → Rh(CO)2⁺ + F + 2 e⁻", "eV": {"ωB97M-V": 12.04, "PBE0-D3(BJ)": 12.16, "r²SCAN-D4": 12.58, "B2GP-PLYP-D3(BJ)": 12.32, "CCSD(T)": 12.27}, "agreement": "They agree on its sign, and span 0.54 eV (4% of ωB97M-V's).", "of_which_eV": {"zero-point": -0.06, "spin–orbit": 0.0}, "dissociation_energy_of_RhF(CO)2⁺_into_these_in_ωB97M-V_eV": 2.78}, {"dissociative ionisation": "e⁻ + RhF(CO)2 → Rh(CO)2 + F⁺ + 2 e⁻", "eV": {"ωB97M-V": 21.82, "PBE0-D3(BJ)": 21.73, "r²SCAN-D4": 22.1, "B2GP-PLYP-D3(BJ)": 21.71, "CCSD(T)": 21.81}, "agreement": "They agree on its sign, and span 0.39 eV (2% of ωB97M-V's).", "of_which_eV": {"zero-point": -0.11, "spin–orbit": 0.0}, "dissociation_energy_of_RhF(CO)2⁺_into_these_in_ωB97M-V_eV": 12.56}, {"dissociative attachment": "e⁻ + RhF(CO)2 → Rh(CO)2⁻ + F", "eV": {"ωB97M-V": 2.57, "PBE0-D3(BJ)": 2.29, "r²SCAN-D4": 2.35, "B2GP-PLYP-D3(BJ)": 1.81, "CCSD(T)": 2.26}, "agreement": "They agree on its sign, and span 0.76 eV (30% of ωB97M-V's).", "of_which_eV": {"zero-point": -0.11, "spin–orbit": 0.0}, "dissociation_energy_of_RhF(CO)2⁻_into_these_in_ωB97M-V_eV": 4.44}, {"dissociative attachment": "e⁻ + RhF(CO)2 → Rh(CO)2 + F⁻", "eV": {"ωB97M-V": 1.05, "PBE0-D3(BJ)": 1.08, "r²SCAN-D4": 1.29, "B2GP-PLYP-D3(BJ)": 0.98, "CCSD(T)": 1.15}, "agreement": "They agree on its sign, and span 0.31 eV (30% of ωB97M-V's).", "of_which_eV": {"zero-point": -0.11, "spin–orbit": 0.0}, "dissociation_energy_of_RhF(CO)2⁻_into_these_in_ωB97M-V_eV": 2.92}, {"ion pair": "e⁻ + RhF(CO)2 → Rh(CO)2⁺ + F⁻ + e⁻", "eV": {"ωB97M-V": 8.71, "PBE0-D3(BJ)": 8.94, "r²SCAN-D4": 9.29, "B2GP-PLYP-D3(BJ)": 8.96, "CCSD(T)": 8.93}, "agreement": "They agree on its sign, and span 0.58 eV (7% of ωB97M-V's).", "of_which_eV": {"zero-point": -0.06, "spin–orbit": 0.0}}]}, {"parts": [{"species": "RhF(CO)", "name": "carbonylfluororhodium", "spins": {"RhF(CO)": "triplet"}, "notes": ["Its ions weren't calculated here."]}, {"species": "CO", "name": "carbon monoxide", "spins": {"CO": "singlet", "CO⁺": "doublet"}, "in_ωB97M-V_eV": {"adiabatic ionisation energy": 14.21}, "notes": ["No form of CO⁻ was found that holds its electron and lies less than 1 eV above CO, in ωB97X-D3(BJ) and without zero-point energy."]}], "thresholds": [{"bond dissociation energy at 0 K": "RhF(CO)2 → RhF(CO) + CO", "eV": {"ωB97M-V": 1.64, "PBE0-D3(BJ)": 1.93, "r²SCAN-D4": 2.19, "B2GP-PLYP-D3(BJ)": 2.06, "CCSD(T)": 1.93}, "agreement": "They agree on its sign, and span 0.55 eV (34% of ωB97M-V's).", "of_which_eV": {"zero-point": -0.11, "spin–orbit": -0.07}}, {"dissociative ionisation": "e⁻ + RhF(CO)2 → RhF(CO) + CO⁺ + 2 e⁻", "eV": {"ωB97M-V": 15.86, "PBE0-D3(BJ)": 15.9, "r²SCAN-D4": 16.02, "B2GP-PLYP-D3(BJ)": 16.09, "CCSD(T)": 15.92}, "agreement": "They agree on its sign, and span 0.23 eV (1% of ωB97M-V's).", "of_which_eV": {"zero-point": -0.11, "spin–orbit": -0.07}, "dissociation_energy_of_RhF(CO)2⁺_into_these_in_ωB97M-V_eV": 6.6}]}], "notes": ["Some or all of the channels that give an ion of RhF(CO) are missing here, and they may need much less than those given."]}, "structures": [{"species": "RhF(CO)2", "spin": "singlet", "spins_relaxed": ["singlet", "triplet"], "starts_relaxed": {"by the learned potential": 22, "by DFT": 10}, "in_ωB97X-D3(BJ)": {"parts": [{"part": "Rh", "count": 1, "Hirshfeld_charge_e": 0.37}, {"part": "F", "count": 1, "distances_Å": {"Rh–F": 1.902}, "Hirshfeld_charge_e": -0.37}, {"part": "CO", "count": 1, "distances_Å": {"Rh–C": 1.816}, "Hirshfeld_charge_e": 0.03}, {"part": "CO", "count": 1, "distances_Å": {"Rh–C": 1.853}, "Hirshfeld_charge_e": -0.03}], "angles_degrees": {"C–Rh–C": [87], "C–Rh–F": [104, 169]}, "zero_point_energy_eV": 0.516, "harmonic_wavenumbers_cm⁻¹": "99 124 129 403 426 495 498 532 597 664 2142 2208", "atoms_Å": "Rh 0.000 0.000 0.000; F 1.138 1.103 -1.052; C 1.031 -0.459 1.422; O 1.675 -0.745 2.311; C -1.342 -1.014 0.776; O -2.174 -1.633 1.242"}}, {"species": "RhF(CO)2⁺", "spin": "doublet", "⟨S²⟩_in_ωB97M-V": 0.75, "spins_relaxed": ["doublet", "quartet"], "starts_relaxed": {"by the learned potential": 21, "by DFT": 8}, "in_ωB97X-D3(BJ)": {"parts": [{"part": "Rh", "count": 1, "Hirshfeld_charge_e": 0.79, "Hirshfeld_spin": 0.95}, {"part": "F", "count": 1, "distances_Å": {"Rh–F": 1.851}, "Hirshfeld_charge_e": -0.26, "Hirshfeld_spin": 0.02}, {"part": "CO", "count": 1, "distances_Å": {"Rh–C": 1.899}, "Hirshfeld_charge_e": 0.27, "Hirshfeld_spin": 0.03}, {"part": "CO", "count": 1, "distances_Å": {"Rh–C": 1.994}, "Hirshfeld_charge_e": 0.2, "Hirshfeld_spin": 0.0}], "angles_degrees": {"C–Rh–C": [92], "C–Rh–F": [96, 173]}, "zero_point_energy_eV": 0.506, "harmonic_wavenumbers_cm⁻¹": "93 114 132 361 364 405 416 417 538 684 2310 2335", "atoms_Å": "Rh 0.000 0.000 0.000; F 0.478 -1.258 1.271; C 1.330 -0.493 -1.262; O 2.127 -0.819 -1.972; C -0.698 1.426 -1.206; O -1.099 2.226 -1.873"}}, {"species": "RhF(CO)2⁻", "spin": "doublet", "⟨S²⟩_in_ωB97M-V": 0.76, "starts_relaxed": {"by the learned potential": 18, "by DFT": 8}, "in_ωB97X-D3(BJ)": {"parts": [{"part": "Rh", "count": 1, "Hirshfeld_charge_e": 0.07, "Hirshfeld_spin": 0.61}, {"part": "F", "count": 1, "distances_Å": {"Rh–F": 2.035}, "Hirshfeld_charge_e": -0.5, "Hirshfeld_spin": 0.06}, {"part": "CO", "count": 1, "distances_Å": {"Rh–C": 1.84}, "Hirshfeld_charge_e": -0.27, "Hirshfeld_spin": 0.16}, {"part": "CO", "count": 1, "distances_Å": {"Rh–C": 1.823}, "Hirshfeld_charge_e": -0.3, "Hirshfeld_spin": 0.17}], "angles_degrees": {"C–Rh–C": [91], "C–Rh–F": [123, 146]}, "zero_point_energy_eV": 0.451, "harmonic_wavenumbers_cm⁻¹": "51 91 101 257 288 426 449 484 536 629 1946 2017", "atoms_Å": "Rh 0.000 0.000 0.000; F 0.814 0.857 -1.657; C 0.893 -0.134 1.603; O 1.236 -0.338 2.691; C -1.461 -0.833 0.703; O -2.292 -1.376 1.307"}}], "notes_on_the_results": {"doubts": ["The methods disagree on the spin of Rh(CO)2⁺: the triplet is lower in ωB97M-V, by up to 0.08 eV. The relaxed Rh(CO)2⁺ is taken as the singlet in every method.", "The singlet of RhF(CO) lies too close to its triplet to be sure of its spin."]}, "run_times": ["search over shapes, conformers and spins, with the learned potential OrbMol-v2, 2 runs (4 to 6 atoms): 22 to 30 s each on 4 vCPUs (AMD EPYC).", "ωB97X-D3(BJ) relaxations of a neutral species, with its vibrations, and its single points in four functionals and with spin–orbit coupling, and its ions at that structure, its Hartree–Fock orbitals and its dipole in small fields, in PySCF, 4 runs (1 to 6 atoms): 14 to 1,286 s each on 4 vCPUs (AMD EPYC).", "CCSD(T) in a quadruple-zeta basis, in PySCF, 13 runs (4 to 6 atoms): 136 to 2,081 s each on 16 vCPUs (AMD EPYC, Intel Xeon).", "search over the ions' shapes, conformers and spins, with the learned potential OrbMol-v2, 2 runs (5 to 6 atoms): 23 to 38 s each on 4 vCPUs (AMD EPYC).", "ωB97X-D3(BJ) relaxations of a cation, with its vibrations, and its single points in four functionals and with spin–orbit coupling, in PySCF, 4 runs (1 to 6 atoms): 10 to 1,037 s each on 4 vCPUs (AMD EPYC).", "ωB97X-D3(BJ) relaxations of an anion, with its vibrations, and its single points in four functionals and with spin–orbit coupling, in PySCF, 3 runs (1 to 6 atoms): 13 to 1,171 s each on 4 vCPUs (AMD EPYC).", "CCSD(T) in a quadruple-zeta basis, in PySCF, 5 runs (1 to 2 atoms): 7 to 11 s each on 4 vCPUs (AMD EPYC).", "ωB97X-D3(BJ) relaxations of a neutral species, with its vibrations, and its single points in four functionals and with spin–orbit coupling, in PySCF (4 atoms): 367 s on 4 vCPUs (Intel Xeon).", "ωB97X-D3(BJ) relaxations of an anion, in PySCF (2 atoms): 14 s on 4 vCPUs (AMD EPYC).", "a repeat of a neutral's Hartree–Fock orbitals, in PySCF (6 atoms): 19 s on 16 vCPUs (AMD EPYC)."]}